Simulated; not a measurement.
{"formula": "BaLa2ZnS5", "space_group": "I4/mcm", "property": "spin–orbit splittings at the band edges", "method": {"name": "r²SCAN with spin–orbit coupling", "program": "dft", "known_error": "In our tests on 11 semiconductors with no atom heavier than tellurium, r²SCAN's split-off energies were typically 5% under the measured ones (in Carrier and Wei, arXiv:cond-mat/0403409), while its gaps are usually too narrow, and its spin splittings have had only one test against measurement (Sakano et al., arXiv:1205.3005)."}, "notes": ["The bands, and so the gap, were made self-consistent with spin–orbit coupling, with no atom moved.", "The crystal has an inversion, which with time reversal keeps every level twofold, so no band's spins are split.", "Coordinates of k are in the reciprocal axes of the conventional cell.", "The remaining notes are on the crystal's structure and ground state.", "The gap in r²SCAN is typically 20 to 30% too narrow, by our tests."], "structure": {"cell": {"a": 8.008, "c": 13.677}, "sites": [["Ba", "4a", 0, 0, 0.25], ["La", "8h", 0.1633, 0.6633, 0], ["Zn", "4b", 0, 0.5, 0.25], ["S", "4c", 0, 0, 0], ["S", "16l", 0.1495, 0.6495, 0.3633]], "relaxed_in": "r²SCAN", "starting_structure": "a measured one from the Crystallography Open Database"}, "values": {"r²SCAN_gap_without_the_coupling_eV": 1.86, "r²SCAN_gap_with_the_coupling_eV": 1.85, "valence_top_at": "Γ", "conduction_bottom_at": "zone-boundary point k = (0, 0, 1)", "valence_spin_splitting_meV": 0, "valence_spin_splitting_coefficient_α_eV_Å": 0, "conduction_spin_splitting_meV": 0, "conduction_spin_splitting_coefficient_α_eV_Å": 0}, "ground_state": {"method": "r²SCAN", "program": "dft", "energy_above_hull_meV_per_atom": 0, "magnetic_order": "none"}, "notes_on_the_results": {"notes": ["Without the coupling, neither edge is a threefold level that lies clear of the other bands, so no split-off energy is given."]}, "run_times": {"this_property": ["r²SCAN+SOC single point with band energies (18 atoms, 3×3×3 k-mesh, with a search for the band edges): 5.6 min on 16 vCPUs (AMD EPYC)."]}}